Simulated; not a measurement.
{"formula": "KPH4", "space_group": "Cmcm", "property": "band gap", "method": {"name": "HSE06, without phonons or spin–orbit coupling, but for the values that name the coupling", "program": "dft", "known_error": "In our tests on 150 semiconductors to which it gave 1 to 4 eV, HSE06 missed the measured gap by 0.3 eV on average, and was up to about 1 eV too narrow in ionic ones."}, "notes": ["Coordinates of k are in the reciprocal axes of the conventional cell."], "values": {"band_gap_eV": 3.14, "gap_type": "indirect", "valence_top_at": "Γ", "conduction_bottom_at": "zone-boundary point k = (0.5, 0.5, 0)", "least_direct_gap_eV": 3.39, "least_direct_gap_at": "Γ", "band_gap_with_spin_orbit_eV": 3.14}, "structure": {"cell": {"a": 6.237, "b": 9.731, "c": 6.735}, "sites": [["K", "4c", 0, 0.1917, 0.25], ["P", "4c", 0, 0.8157, 0.25], ["H", "8f", 0, 0.4671, 0.5287], ["H", "8g", 0.1652, 0.917, 0.25]], "relaxed_in": "r²SCAN", "starting_structure": "a calculated one from the Alexandria database"}, "ground_state": {"method": "r²SCAN", "program": "dft", "energy_above_hull_meV_per_atom": 30, "band_gap_eV": 2.61, "magnetic_order": "none"}, "notes_on_the_results": {"notes": ["Spin–orbit coupling doesn't change the gap in r²SCAN on this structure, and so is taken not to change HSE06's."]}, "run_times": {"this_property": ["HSE06 single point with band energies (12 atoms, 48 k-points, bands at 1 k-point): 10 s on 16 vCPUs (Intel Xeon).", "r²SCAN+SOC single point with band energies (12 atoms, 48 k-points, with a search for the band edges over many further k-points): 7 s on 16 vCPUs (Intel Xeon).", "Together these used 4.5 vCPU-minutes.", "Of these, the runs added for a study of the band edges with spin–orbit coupling (methods run: r²SCAN+SOC) used 1.9 vCPU-minutes.", "A calculation may also rest on runs that weren't added for it."]}}